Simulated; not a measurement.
{"formula": "CaFe2Ga2C", "space_group": "P4/mmm", "property": "magnetic ground state among collinear orders", "method": {"name": "r²SCAN", "program": "dft", "known_error": "On metals of V to Ni other than oxides and halides in our tests, it told rightly whether a magnet has a net moment or is an antiferromagnet in 82 of 96, made strong magnets' net moments 14% too large on average, and gave moments to 13 of 22 that have no magnetic order. Its competing phases and elements may have used any of our builds. Put on one zero, their energies agreed within 0.13 meV per atom in nine of ten, but about one magnetic run in fifty ended in another state."}, "notes": ["The moments are spins alone, and a site's is that within a sphere whose radius is about 0.4 of its atom's shortest bond.", "r²SCAN puts the magnetic metals Cr, Fe and Co too low in energy beside many of their compounds, so one that has been made can seem unstable, most of all where that element is among its competing phases.", "Plain r²SCAN's moments in the antiferromagnetic metals that we tested were about right where the measured ones are large, but 1 to 2 μB too high where those are about 2 μB or less. Plain r²SCAN also gives moments, small or large, to many metals that have no magnetic order."], "caution": "Some of these results are doubtful; see the notes after them.", "values": {"magnetic_order": "antiferromagnetic", "kind_of_order_is_decided_in_this_method": true, "net_moment_μB_per_formula_unit": 0.0, "site_moments_μB": {"Fe": [1.99, -1.99]}, "list_of_orders": [{"order": "spins opposed in none of the Fe–Fe pairs at 2.77 Å, none of the other Fe–Fe pairs at 3.92 Å and all of the Fe–Fe pairs at 5.60 Å", "energy_meV_per_magnetic_atom": -52}, {"order": "the ground state's order (spins opposed in half of the Fe–Fe pairs at 2.77 Å, all of the other Fe–Fe pairs at 3.92 Å and none of the Fe–Fe pairs at 5.60 Å)", "energy_meV_per_magnetic_atom": -49}, {"order": "spins opposed in half of the Fe–Fe pairs at 2.77 Å, all of the other Fe–Fe pairs at 3.92 Å and half of the Fe–Fe pairs at 5.60 Å", "energy_meV_per_magnetic_atom": -45}, {"order": "parallel spins", "energy_meV_per_magnetic_atom": 0}, {"order": "spins opposed in all of the Fe–Fe pairs at 2.77 Å, none of the other Fe–Fe pairs at 3.92 Å and none of the Fe–Fe pairs at 5.60 Å", "energy_meV_per_magnetic_atom": 29}]}, "structure": {"cell": {"a": 3.898, "c": 5.661}, "sites": [["Ca", "1a", 0, 0, 0], ["Fe", "2e", 0, 0.5, 0.5], ["Ga", "2h", 0.5, 0.5, 0.2236], ["C", "1b", 0, 0, 0.5]], "relaxed_in": "r²SCAN", "starting_structure": "a calculated one from the Alexandria database"}, "ground_state": {"method": "r²SCAN", "program": "dft", "energy_above_hull_meV_per_atom": 168}, "notes_on_the_results": {"notes": ["By their coarse meshes of k-points, the list's energies can be several meV off.", "Spins are opposed in half of the Fe–Fe pairs at 2.76 Å and in all at 3.90 Å. The spins form alternating (110) layers, 2.8 Å apart.", "This is the lowest state found from 15 collinear starts. The list's distances and energies, per Fe, are from rougher runs with fewer k-points, on the structure relaxed from parallel spins. With the two compared states relaxed and with the full k-points, this state lies 63 meV per Fe below parallel spins. The order that is lowest in the list ends 11.6 meV per Fe above this one. The list leaves out further states, from −42 up.", "In its magnetic order, a distortion strains the crystal by up to 1.3%, which is averaged out in the structure that is given."]}}